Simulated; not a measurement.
{"material": "amorphous SiO₂/largely crystalline HfO₂ with an oxide layer of 75% Ho and 25% Ba", "family": "dipole layers between amorphous silica and largely crystalline hafnia", "design": {"dopant": "Ba", "codopant": "Ho", "share": 75}, "added_cations_1e14_per_cm2": {"Ba": 1.81, "Ho": 5.44}, "method": "Learned potentials made this structure. NEP89 quenched the two films, and PET-MAD relaxed them, and then, with every mass set to 25 u, melted the middle of the stack at 5000 K, held it at 3200 K for 4.5 ps, cooled it to 1400 K in 9 ps and then to 100 K, and relaxed it. r²SCAN in our DFT code at 500 eV (PAW, Γ point, dipole correction) then relaxed it for up to 12 steps, towards 0.12 eV/Å. Atoms tagged 0 stayed where the potentials put them, and those tagged 2 moved as one body. The undoped stacks' and crystalline oxides' values were calculated beforehand in our DFT code, with the same PAW files. A threshold shift is the vacuum step of a blank, which is the same stack with a layer of HfO₂, less this stack's. The learned potential is poor for open 4f shells, so it melted Y in place of Ho, and only the DFT relaxation tells the two apart. There Ho is trivalent, with its 4f electrons held in the core, so their levels are left out of the gap.", "check_against_measurements": "This method missed its check: for six elements, differences between mean shifts were 0.32 V off, where 0.25 was allowed and predicting no change gives 0.44. That supports a large change's direction, and not its size. The other quantities are unchecked. No measured shift was compared for Ba. No measured shift was compared for Ho.", "limits": "There is no silicon channel, gate metal or fixed charge, and the layer was put at the interface by hand. The potentials have no explicit long-range electrostatics. PET-MAD's energies favour large dipoles more than r²SCAN's do, so it probably exaggerates differences between layers. The slab's free faces can set its gap. The melt's height is fixed by an assumed volume for each oxide, which the added thickness mostly repeats.", "note": "This is one small glass. Its step scatters from glass to glass by 0.6 to 1.2 V, depending on the layer, so only the mean of many is a prediction. A state's shares are as our DFT code divides it among the atoms, and another division would give other shares.", "caution": "Some of these results are doubtful; see the notes after them.", "zero_of_the_shifts": "The blank only adds HfO₂ to HfO₂, which should shift nothing, yet its vacuum step lies 0.26 ± 0.05 V from that of the stack with no layer, for an unknown cause. So the zero of these shifts is unsure by about that much, and those from the blank were mostly more negative than the measured ones.", "threshold_shift_of_all_cells_V": {"mean": -0.553, "standard_error": 0.078, "cells": 128, "mean_from_the_stack_with_no_layer": -0.289}, "r2SCAN": {"vacuum_step_hafnia_less_silica_eV": -2.107, "slab_gap_eV": 3.988, "highest_filled_state_shares": {"O": 0.94, "Si": 0.02, "Hf": 0.01, "Ho": 0.03, "Ba": 0.01}, "lowest_empty_state_shares": {"O": 0.4, "Si": 0.0, "Hf": 0.6, "Ho": 0.0, "Ba": 0.0}, "threshold_shift_V": 1.34, "largest_force_left_eV_per_angstrom": 0.061, "dopants": {"Ba": {"effective_coordination_number": 5.78, "oxygen_bond_angstrom": 2.783, "share_of_its_oxygens_on_Si": 0.75, "share_of_its_oxygens_on_Hf": 0.33}, "Ho": {"effective_coordination_number": 5.28, "oxygen_bond_angstrom": 2.248, "share_of_its_oxygens_on_Si": 0.48, "share_of_its_oxygens_on_Hf": 0.52}}, "Si_O_Si_bridges": 40, "oxygens_on_one_Si": 16, "O_O_bonds": 0}, "structure_from_the_learned_potentials": {"cell_angstrom": [10.5, 10.5, 29.0], "elements": "O Si Si O O Si Si O O Si O O O O O O Si Si O O O O O Si O O O O O Si O O Si Si Si O O O O O Si O Si O O Si O Si O O O O O O Si Si Si O Si O Si O O O O O Si Si Si O O O O O Hf O O O O O Hf O Hf O Hf O O O O Hf O O O O O Hf O Hf Hf O Hf O O Hf Hf O O O O Hf O O Hf O O Hf Hf O Hf Hf O Hf Hf O O O Hf O O O O Hf O Hf O O Hf Hf O O O O O O Ho O O Ba O Ho O Ba O O Ho O Ho O Ho O O Ho O", "tags": "1000100101101101111100110000111110100111001011001001100111001011001001112222122121212212112222211222212112121122122112121111112121122112221111111111111111111111111", "positions_angstrom": [[7.42, 5.098, 14.474], [0.858, 0.258, 6.47], [0.683, 7.931, 6.123], [0.767, 7.976, 7.753], [4.885, 4.811, 15.763], [5.648, 7.048, 6.377], [1.409, 3.101, 6.536], [3.554, 6.569, 10.525], [6.904, 7.275, 5.325], [1.834, 1.685, 11.926], [8.232, 2.57, 12.945], [8.52, 2.298, 7.998], [0.986, 10.387, 14.92], [6.8, 1.656, 10.051], [2.857, 6.079, 7.842], [2.507, 0.346, 12.409], [8.119, 6.189, 13.509], [1.776, 9.058, 15.54], [8.444, 7.902, 10.926], [1.93, 8.792, 9.991], [10.346, 3.455, 6.277], [1.143, 9.414, 5.589], [0.611, 2.657, 14.705], [9.364, 9.22, 11.046], [4.306, 6.373, 5.721], [8.108, 4.556, 6.776], [7.948, 8.412, 7.409], [8.141, 2.042, 5.525], [8.293, 10.414, 11.242], [7.85, 2.712, 9.409], [8.979, 3.123, 10.502], [10.476, 4.082, 12.683], [4.705, 6.816, 11.686], [8.178, 8.204, 5.789], [6.778, 0.131, 10.707], [1.36, 10.481, 7.993], [1.685, 6.778, 5.595], [2.333, 2.096, 10.435], [6.427, 9.6, 9.435], [9.648, 6.535, 14.003], [8.206, 0.493, 6.078], [6.148, 6.028, 7.525], [9.525, 2.851, 12.053], [6.993, 0.261, 7.173], [8.052, 5.56, 11.967], [1.247, 3.758, 13.664], [1.627, 2.932, 8.123], [8.802, 3.104, 6.602], [9.994, 9.494, 9.584], [5.395, 8.51, 7.106], [6.852, 3.969, 9.028], [1.9, 5.033, 14.461], [1.609, 4.835, 9.909], [9.749, 0.4, 6.593], [2.838, 5.842, 6.248], [2.29, 3.375, 9.498], [7.699, 6.534, 10.696], [6.072, 6.63, 10.818], [6.639, 9.308, 7.842], [1.596, 1.596, 5.902], [0.871, 1.384, 15.664], [2.412, 4.269, 5.963], [2.317, 7.998, 14.417], [5.826, 0.175, 11.986], [9.667, 7.594, 5.599], [8.064, 9.692, 5.084], [2.999, 5.582, 9.385], [0.899, 9.18, 8.844], [7.376, 5.182, 8.094], [8.177, 6.048, 9.213], [0.195, 1.678, 11.934], [3.789, 4.1, 9.362], [4.553, 6.546, 22.105], [4.223, 8.296, 23.916], [3.074, 10.046, 23.49], [7.031, 4.796, 23.87], [5.246, 9.847, 18.07], [9.476, 8.299, 23.913], [7.074, 10.05, 21.91], [0.61, 4.894, 20.316], [0.41, 1.296, 22.383], [4.38, 8.221, 12.389], [5.667, 4.795, 22.391], [5.627, 8.299, 20.326], [3.077, 3.046, 23.487], [1.779, 4.802, 23.866], [6.45, 3.837, 17.835], [7.08, 6.54, 21.908], [8.427, 5.927, 18.904], [6.61, 10.024, 19.605], [4.55, 3.046, 22.097], [4.549, 10.049, 22.105], [9.801, 6.55, 22.1], [1.778, 1.296, 23.856], [9.475, 4.802, 23.916], [1.802, 9.87, 19.791], [8.023, 0.686, 18.703], [8.33, 6.546, 23.493], [5.665, 1.298, 22.395], [9.473, 1.292, 23.911], [8.328, 3.047, 23.498], [2.968, 9.477, 16.594], [1.825, 3.05, 21.904], [2.333, 2.801, 19.604], [4.516, 4.707, 17.741], [7.08, 3.047, 21.912], [3.012, 0.864, 19.236], [9.801, 3.05, 22.108], [0.691, 1.288, 20.282], [9.914, 1.34, 18.608], [9.794, 10.046, 22.095], [7.034, 8.296, 23.862], [9.956, 4.623, 18.624], [1.825, 10.043, 21.903], [1.829, 6.546, 21.903], [6.88, 3.058, 19.668], [6.847, 6.736, 19.825], [4.219, 1.301, 23.916], [3.852, 6.222, 14.822], [3.077, 6.545, 23.491], [2.952, 8.195, 19.122], [3.99, 0.91, 17.104], [1.898, 6.467, 19.751], [3.928, 2.815, 18.079], [3.12, 4.843, 19.388], [0.518, 8.288, 16.209], [0.416, 4.8, 22.389], [0.633, 6.308, 18.15], [1.782, 8.298, 23.86], [10.025, 1.34, 16.588], [0.832, 3.023, 18.365], [8.328, 10.046, 23.492], [7.031, 1.3, 23.871], [4.3, 8.063, 17.474], [5.674, 6.56, 18.094], [4.221, 4.792, 23.911], [0.414, 8.3, 22.385], [5.663, 8.298, 22.391], [0.619, 8.141, 20.275], [5.891, 1.386, 20.236], [6.015, 4.802, 20.266], [8.844, 3.068, 19.364], [5.146, 0.846, 15.567], [7.39, 7.668, 13.601], [9.204, 8.778, 14.491], [7.705, 10.205, 14.645], [0.337, 10.03, 18.453], [5.854, 3.332, 12.178], [4.557, 5.714, 12.908], [0.352, 6.098, 15.751], [8.629, 7.488, 16.439], [7.666, 2.074, 15.445], [9.451, 4.666, 16.673], [2.268, 1.556, 16.395], [9.717, 8.106, 18.233], [10.346, 9.035, 12.321], [7.414, 5.727, 16.542], [4.959, 7.78, 15.511], [5.846, 9.486, 13.916], [7.934, 8.481, 19.412], [3.213, 6.348, 16.922], [2.159, 8.83, 12.069], [2.399, 2.969, 12.828]]}, "structure_after_r2SCAN": {"cell_angstrom": [10.5, 10.5, 29.0], "elements": "O Si Si O O Si Si O O Si O O O O O O Si Si O O O O O Si O O O O O Si O O Si Si Si O O O O O Si O Si O O Si O Si O O O O O O Si Si Si O Si O Si O O O O O Si Si Si O O O O O Hf O O O O O Hf O Hf O Hf O O O O Hf O O O O O Hf O Hf Hf O Hf O O Hf Hf O O O O Hf O O Hf O O Hf Hf O Hf Hf O Hf Hf O O O Hf O O O O Hf O Hf O O Hf Hf O O O O O O Ho O O Ba O Ho O Ba O O Ho O Ho O Ho O O Ho O", "tags": "1000100101101101111100110000111110100111001011001001100111001011001001112222122121212212112222211222212112121122122112121111112121122112221111111111111111111111111", "positions_angstrom": [[7.228, 4.913, 14.206], [0.858, 0.258, 6.47], [0.683, 7.931, 6.123], [0.767, 7.976, 7.753], [4.723, 4.586, 15.493], [5.648, 7.048, 6.377], [1.409, 3.101, 6.536], [3.509, 6.588, 10.453], [6.904, 7.275, 5.325], [1.901, 1.591, 11.789], [8.292, 2.442, 12.819], [8.52, 2.298, 7.998], [0.917, 10.168, 14.682], [6.806, 1.647, 10.041], [2.857, 6.079, 7.842], [2.515, 0.258, 12.348], [7.942, 6.051, 13.313], [1.633, 8.83, 15.347], [8.465, 7.856, 10.92], [1.928, 8.786, 9.98], [10.346, 3.455, 6.277], [1.143, 9.414, 5.589], [0.599, 2.477, 14.484], [9.353, 9.195, 11.007], [4.306, 6.373, 5.721], [8.108, 4.556, 6.776], [7.948, 8.412, 7.409], [8.141, 2.042, 5.525], [8.28, 10.376, 11.236], [7.842, 2.705, 9.387], [9.015, 3.108, 10.416], [10.496, 3.997, 12.542], [4.685, 6.84, 11.564], [8.178, 8.204, 5.789], [6.771, 0.122, 10.694], [1.36, 10.481, 7.993], [1.685, 6.778, 5.595], [2.498, 1.993, 10.334], [6.433, 9.588, 9.434], [9.482, 6.371, 13.757], [8.206, 0.493, 6.078], [6.148, 6.028, 7.525], [9.567, 2.756, 11.923], [6.993, 0.261, 7.173], [7.882, 5.453, 11.772], [1.249, 3.616, 13.503], [1.627, 2.932, 8.123], [8.802, 3.104, 6.602], [9.981, 9.491, 9.558], [5.395, 8.51, 7.106], [6.852, 3.969, 9.028], [1.834, 4.896, 14.326], [1.665, 4.746, 9.936], [9.749, 0.4, 6.593], [2.838, 5.842, 6.248], [2.376, 3.318, 9.463], [7.651, 6.553, 10.587], [6.033, 6.755, 10.659], [6.639, 9.308, 7.842], [1.596, 1.596, 5.902], [0.791, 1.167, 15.401], [2.412, 4.269, 5.963], [2.218, 7.774, 14.245], [5.81, 0.162, 11.963], [9.667, 7.594, 5.599], [8.064, 9.692, 5.084], [2.999, 5.545, 9.357], [0.899, 9.18, 8.844], [7.376, 5.182, 8.094], [8.204, 6.078, 9.142], [0.263, 1.612, 11.74], [3.844, 4.092, 9.303], [4.358, 6.251, 21.73], [4.027, 8.0, 23.541], [2.879, 9.751, 23.116], [6.836, 4.501, 23.495], [5.129, 9.611, 17.768], [9.28, 8.004, 23.539], [6.879, 9.754, 21.536], [0.414, 4.633, 19.955], [0.215, 1.001, 22.009], [4.33, 8.209, 12.316], [5.472, 4.5, 22.017], [5.452, 8.0, 19.943], [2.882, 2.75, 23.113], [1.584, 4.506, 23.492], [6.334, 3.561, 17.479], [6.885, 6.245, 21.534], [8.291, 5.664, 18.552], [6.479, 9.747, 19.286], [4.355, 2.751, 21.722], [4.353, 9.753, 21.731], [9.606, 6.254, 21.726], [1.583, 1.001, 23.482], [9.28, 4.506, 23.542], [1.621, 9.582, 19.426], [7.857, 0.438, 18.388], [8.135, 6.251, 23.119], [5.47, 1.003, 22.02], [9.278, 0.997, 23.537], [8.133, 2.752, 23.124], [2.795, 9.227, 16.434], [1.63, 2.755, 21.529], [2.177, 2.53, 19.272], [4.39, 4.451, 17.459], [6.885, 2.751, 21.537], [2.844, 0.583, 18.939], [9.606, 2.755, 21.733], [0.503, 0.999, 19.929], [9.754, 1.068, 18.268], [9.599, 9.751, 21.72], [6.838, 8.001, 23.487], [9.798, 4.339, 18.256], [1.63, 9.748, 21.528], [1.634, 6.25, 21.529], [6.713, 2.75, 19.298], [6.718, 6.453, 19.481], [4.024, 1.005, 23.541], [3.728, 6.072, 14.605], [2.882, 6.25, 23.117], [2.793, 7.924, 18.879], [3.875, 0.654, 16.854], [1.726, 6.186, 19.379], [3.843, 2.543, 17.832], [2.936, 4.552, 19.076], [0.332, 8.063, 15.928], [0.22, 4.505, 22.014], [0.465, 6.035, 17.782], [1.586, 8.003, 23.486], [9.909, 1.114, 16.269], [0.681, 2.753, 18.036], [8.133, 9.75, 23.118], [6.836, 1.005, 23.496], [4.197, 7.816, 17.264], [5.572, 6.274, 17.772], [4.026, 4.497, 23.536], [0.219, 8.004, 22.011], [5.468, 8.002, 22.017], [0.423, 7.849, 19.91], [5.705, 1.092, 19.884], [5.826, 4.5, 19.885], [8.674, 2.805, 19.0], [4.995, 0.589, 15.294], [7.231, 7.522, 13.441], [9.063, 8.594, 14.287], [7.613, 10.032, 14.534], [0.142, 9.746, 18.109], [5.841, 3.323, 12.096], [4.539, 5.678, 12.729], [0.164, 5.886, 15.455], [8.462, 7.225, 16.16], [7.587, 1.914, 15.188], [9.275, 4.409, 16.314], [2.155, 1.322, 16.188], [9.548, 7.818, 17.925], [10.329, 8.982, 12.28], [7.263, 5.469, 16.27], [4.833, 7.609, 15.327], [5.721, 9.408, 13.821], [7.795, 8.199, 19.12], [3.1, 6.13, 16.732], [2.114, 8.762, 12.029], [2.444, 2.884, 12.694]]}, "notes_on_the_results": {"known_limit": "Where our DFT code holds a lanthanide's 4f shell in the core, it uses pslibrary's PAW files with an added f projector. That projector was set by agreement with VASP, so a repeat in VASP isn't wholly independent. "}, "run_times": ["melt and quench of 2 cells with the learned potential PET-MAD, 64 runs (163 atoms): 2,783 to 5,676 s each on 4 vCPUs (AMD EPYC, Intel Xeon).", "r²SCAN relaxation in our DFT code, 128 runs (163 atoms): 131 to 1,271 s each on 16 vCPUs (AMD EPYC, Intel Xeon).", "HSE06 single point in our DFT code, 4 runs (163 atoms): 660 to 1,453 s each on 16 vCPUs (Intel Xeon)."]}